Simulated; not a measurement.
{"formula": "ZnGa2O4", "space_group": "Fd-3m", "property": "the optical frequencies, with the atoms that move in each", "method": {"name": "lattice dynamics at Γ, starting from the crystal as relaxed in PBE", "program": "our DFT code", "run_in": "PBE", "as_run": ["Our DFT code calculated the vibrations at Γ by perturbation theory in PBE, for the relaxed crystal."], "in_general": "The harmonic frequencies at the zone centre of the primitive cell are calculated in the ground state's own method and magnetic order, for a metal or an insulator. They leave out the longitudinal shift, anharmonicity and the rest of the zone, so they can't show that a crystal is stable. Against 15 or more crystals' measurements, r²SCAN's and HSE06's highest frequency was typically 2 or 3% off, more if soft. Our DFT code gives the force constants, or VASP the forces on displaced atoms, from which our own scripts take them. The scripts impose the crystal's symmetry and the acoustic sum rule, and find the modes."}, "notes": ["Our DFT code calculated the vibrations at Γ by perturbation theory in PBE, for the relaxed crystal."], "values": {"lowest_optical_vibration_at_Γ_in_cm⁻¹": 124, "highest_vibration_at_Γ_without_the_longitudinal_shift_in_cm⁻¹": 660}, "structure": {"origin_choice": 2, "cell": {"a": 8.448}, "sites": [["Zn", "8a", 0.125, 0.125, 0.125], ["Ga", "16d", 0.5, 0.5, 0.5], ["O", "32e", 0.2616, 0.2616, 0.2616]], "relaxed_in": "PBE", "starting_structure": "a calculated one from the Materials Project"}, "notes_on_the_results": {"notes": ["Optical vibrations at Γ in cm⁻¹, each with the element that has the largest share of its kinetic energy: 124 (×3, 95% Ga), 163 (×3, 55% Zn), 173 (×3, 95% Zn), 201 (×2, 99% Ga), 307 (×3, 100% O), 309 (×3, 67% Ga), 341 (×2, 100% O), 367 (×3, 64% O), 381 (99% Ga), 390 (×3, 95% O), 427 (×3, 96% O), 515 (×2, 99% O), 516 (×3, 91% O), 563 (×3, 99% O), 647 (99% O), 660 (100% O). In a polar crystal these are the transverse frequencies.", "Each element's frequency in cm⁻¹, if one of its atoms moved in every primitive cell, all in step, with the other atoms held, as a root mean square over sites and directions: Zn 194, Ga 246 and O 449. The root mean square of all the frequencies at Γ, with the three acoustic ones as zero, is 371 cm⁻¹."]}, "run_times": {"this_calculation": ["Our DFT code, PBE DFPT Γ-point phonons with their ground state (14 atoms, 5×5×5 k-mesh): 42 s on 16 vCPUs (AMD EPYC)."]}}